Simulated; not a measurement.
{"conductor": "TaSi2 (C40)", "space_group": "P6_222 (180)", "shape": "a free-standing wire along [2-1-10]", "atoms_in_the_bare_cut's_repeat": "Ta10Si20", "nominal_diameter_nm_at_r²SCAN's_lattice": 1.07, "series": ["The wires of TaSi2 (C40) along [2-1-10]", "Conductors' bare wires of about 1.25 nm in diameter"], "about": "The ballistic conductance counts the channels that are open along the current, with the atoms at rest. It's the most that this perfect periodic structure could pass, with ideal contacts, and isn't a resistivity: a real line conducts far less once it's longer than a mean free path, and roughness can scatter its surface's states most.", "method": "Plane-wave PAW DFT in VASP, in r²SCAN, PBEsol, RPBE and PBEsol+SOC, at 450 eV, with the datasets Si and Ta_pv, about 11 Å of vacuum and no dipole correction. The structure is r²SCAN's, and in PBEsol and RPBE it's scaled evenly to that method's own bulk volume, without being relaxed again. PBEsol+SOC adds spin–orbit coupling to PBEsol's converged potential, without further self-consistency. The self-consistent run, which gives the work function, has a Gaussian smearing of 0.06 eV, and k-points that span 60 Å or more. In its fixed potential we took the bands and their slopes at 42 k-points in r²SCAN, on a mesh that is 3 times as fine near the Fermi level. Our own script then continued each level linearly across its cell of that mesh, found the chemical potential at 300 K, and averaged the number of open channels over the electrons' energies. The bulk's values are calculated likewise, along the same direction. The nominal diameter and cross-section are those of a cylinder that holds the conductor's atoms at the bulk's mean volume for an atom. The excess energy is at 0 K, over as much of the bulk crystal as its atoms make. 1 fΩ m² is 10⁻¹⁵ Ω m², and one quantum is 77.5 µS.", "structure_found_by": "Of the round cuts of about this diameter through the crystal, we took the one that breaks the fewest bonds for its girth and keeps near the formula, by a count of bonds and not by DFT. It keeps r²SCAN's bulk lattice along its axis, in the shortest repeat. PBEsol relaxed all its atoms, both as cut and from a shaken start with no symmetry. The shaken one ended 0.043 eV lower, and r²SCAN then relaxed that. Longer repeats and other packings weren't searched, so it needn't be the lowest form, and a real wire might reconstruct or break up. r²SCAN's relaxation has 0.1 eV of smearing, and k-points that span 80 Å or more. With those it also tried a start with parallel moments and one with mixed signs. The cell is 0.044 eV lower with moments, so it was relaxed again with them, and the other methods start from those. Each method's final run also started from larger moments, whose state is taken, with no further relaxation, if it's over 3 meV lower. r²SCAN was also searched again with its final run's settings, from parallel and mixed moments, and the lowest settled state is taken if it's over 3 meV lower, in that method alone and with no further relaxation. Another magnetic order may be lower still.", "tests": "Our sums gave free electrons' exact conductance within 1% in one, two and three dimensions, but they can miscount at a node or a small gap, usually upwards, unless the mesh there is very fine. Several metals' bulk conductances are within about 1% of those that a second code, our DFT code, gave by another method, and CoSi's and CuAl2's within 3%. A finer mesh moved most tested bulks' by at most about 1%. In six wires, of Cu, Ru, Mo, NiAl, CoSi and NbAs, a cutoff of 600 eV, 5 Å more vacuum or denser k-points in the self-consistent run moved r²SCAN's conductance by at most 1.3%, its excess energy by 0.2% and its work function by 0.09 eV (2%). Two other settings matter more. ", "lab_check": "The conductance hasn't been checked against measurements. The work functions missed our check, on 24 clean faces of ten elements, in films of 1.5 nm or more, against Derry, Kern and Worth's recommended values (as arXiv:1902.07811 quotes them). On average r²SCAN's were 0.28 eV (5.9%) off, PBEsol's 0.20 eV (4.2%) and RPBE's 0.41 eV (8.7%), mostly too low, where our mark was 5%. Their changes between faces were 38 to 43% off, against a mark of 35%, though about 89% had the right sign.", "doubts": ["Some of these results are doubtful; see the notes after them."], "results": {"r²SCAN": {"ballistic_conductance_along": {"[2-1-10]": {"in_quanta_of_2e2_over_h": 2.98, "per_area_of_the_cross_section_per_fOhm_m2": 0.255, "the_bulk's_per_fOhm_m2": 0.373, "over_the_bulk's": 0.685, "quanta_with_the_chemical_potential_shifted_by_eV": {"-0.2": 3.67, "-0.1": 2.8, "+0.1": 2.23, "+0.2": 3.03}, "percent_in_the_up_spin": 49, "conductivity_over_the_bulk's_if_all_states_had_one_lifetime": 0.334}}, "density_of_states_at_the_chemical_potential_per_eV_and_atom_of_the_conductor": 0.519, "the_bulk's_density_of_states": 0.301, "work_function_eV": 4.47, "excess_energy_eV_per_atom": 0.815, "excess_energy_per_nominal_surface_J_m2": 2.43, "moments_in_the_atoms'_spheres_muB": {"least": -0.01, "most": 0.19, "sum": 0.47}}, "PBEsol": {"lengths_scaled_by": 0.9975, "ballistic_conductance_along": {"[2-1-10]": {"in_quanta_of_2e2_over_h": 2.76, "per_area_of_the_cross_section_per_fOhm_m2": 0.238, "the_bulk's_per_fOhm_m2": 0.374, "over_the_bulk's": 0.635, "quanta_with_the_chemical_potential_shifted_by_eV": {"-0.2": 4.24, "-0.1": 2.97, "+0.1": 2.13, "+0.2": 2.85}, "conductivity_over_the_bulk's_if_all_states_had_one_lifetime": 0.224}}, "density_of_states_at_the_chemical_potential_per_eV_and_atom_of_the_conductor": 0.665, "the_bulk's_density_of_states": 0.326, "work_function_eV": 4.46, "excess_energy_eV_per_atom": 0.873, "excess_energy_per_nominal_surface_J_m2": 2.62, "moments_in_the_atoms'_spheres_muB": "none"}, "RPBE": {"lengths_scaled_by": 1.0097, "ballistic_conductance_along": {"[2-1-10]": {"in_quanta_of_2e2_over_h": 2.7, "per_area_of_the_cross_section_per_fOhm_m2": 0.226, "the_bulk's_per_fOhm_m2": 0.37, "over_the_bulk's": 0.612, "quanta_with_the_chemical_potential_shifted_by_eV": {"-0.2": 3.91, "-0.1": 3.18, "+0.1": 2.03, "+0.2": 2.91}, "percent_in_the_up_spin": 53, "conductivity_over_the_bulk's_if_all_states_had_one_lifetime": 0.264}}, "density_of_states_at_the_chemical_potential_per_eV_and_atom_of_the_conductor": 0.637, "the_bulk's_density_of_states": 0.338, "work_function_eV": 4.33, "excess_energy_eV_per_atom": 0.727, "excess_energy_per_nominal_surface_J_m2": 2.13, "moments_in_the_atoms'_spheres_muB": {"least": 0.0, "most": 0.16, "sum": 0.41}}, "PBEsol+SOC": {"lengths_scaled_by": 0.9975, "ballistic_conductance_along": {"[2-1-10]": {"in_quanta_of_2e2_over_h": 2.49, "per_area_of_the_cross_section_per_fOhm_m2": 0.215, "the_bulk's_per_fOhm_m2": 0.372, "over_the_bulk's": 0.577, "quanta_with_the_chemical_potential_shifted_by_eV": {"-0.2": 3.17, "-0.1": 2.64, "+0.1": 2.11, "+0.2": 2.34}, "conductivity_over_the_bulk's_if_all_states_had_one_lifetime": 0.182}}, "density_of_states_at_the_chemical_potential_per_eV_and_atom_of_the_conductor": 0.666, "the_bulk's_density_of_states": 0.339}}, "agreement_on_the_conductance_per_area": {"[2-1-10]": {"range_across_methods_as_percent_of_their_mean": 18, "it_is": "below the bulk's in every method"}}, "inside_the_wire": {"about": "In r²SCAN. The shares of the conductance along [2-1-10] weigh each state by its projections on the atoms' spheres, which favour d orbitals.", "a_bond_joins_atoms_of_the_ideal_cut_within_A": 3.13, "percent_of_the_bulk's_bonds_lost": 23, "mean_change_in_a_bond's_length_percent": -1.2, "widest_distance_across_between_nuclei_A": 10.6, "percent_of_atoms_that_lost_a_bond": 73, "percent_of_the_conductance_on_those": 83}, "structure_in_r²SCAN": {"repeat_A": [[4.7827, 0.0, 0.0]], "currents'_directions": {"[2-1-10]": [1.0, 0.0, 0.0]}, "atoms_A": [["Ta", 3.553, 6.092, 10.441], ["Ta", 1.128, 6.104, 8.26], ["Si", 1.117, 4.734, 10.461], ["Si", 3.609, 4.658, 8.226], ["Si", 1.099, 3.467, 8.312], ["Si", 3.714, 3.503, 10.464], ["Si", 3.443, 7.471, 8.323], ["Si", 1.23, 7.43, 10.46], ["Si", -0.166, 5.513, 6.02], ["Si", -0.083, 5.467, 12.74], ["Ta", 2.187, 4.163, 6.146], ["Ta", 2.325, 3.998, 12.519], ["Si", 2.453, 6.799, 6.066], ["Si", 2.276, 6.683, 12.686], ["Si", 1.306, 8.868, 8.31], ["Si", 3.382, 8.832, 10.509], ["Ta", 1.395, 2.082, 10.483], ["Ta", 3.634, 1.959, 8.434], ["Si", -0.082, 2.766, 6.143], ["Si", -0.076, 2.877, 12.725], ["Ta", -0.015, 8.177, 6.296], ["Ta", -0.075, 8.119, 12.511], ["Ta", 1.029, 9.95, 10.575], ["Ta", 3.653, 9.993, 8.283], ["Si", 1.257, 1.006, 7.99], ["Si", 3.842, 1.071, 10.983], ["Si", 2.367, 9.231, 5.962], ["Si", 2.347, 9.128, 12.852], ["Si", 2.659, 1.55, 5.842], ["Si", 2.704, 1.346, 13.037]], "their_moments_muB": [0.02, 0.01, 0.0, 0.0, 0.0, 0.0, 0.0, 0.0, 0.0, 0.0, 0.02, 0.0, 0.0, 0.0, 0.0, 0.0, 0.0, 0.0, 0.0, 0.0, 0.01, 0.01, 0.18, 0.18, 0.0, 0.0, 0.0, 0.0, 0.0, -0.01]}, "notes_on_the_results": {"doubts": ["An atom moved by 0.8 Å from the ideal cut, so this has partly rebuilt itself, and may no longer have the named faces or the crystal's packing.", "It has moments in r²SCAN, unlike the bulk in these runs. r²SCAN tends to overestimate a metal's moments, so they may be too large or spurious.", "The methods differ by over half on the largest moment, which is part of their spread."]}, "run_times": ["r²SCAN relaxation of a bulk crystal, in VASP, 2 runs (9 atoms): 101 to 241 s each on 16 vCPUs (AMD EPYC).", "r²SCAN bands of a bulk crystal, in VASP (9 atoms): 383 s on 32 vCPUs (Intel Xeon).", "PBEsol relaxation of a bulk crystal, in VASP, 2 runs (9 atoms): 39 to 92 s each on 16 vCPUs (AMD EPYC).", "PBEsol bands of a bulk crystal, in VASP (9 atoms): 187 s on 32 vCPUs (AMD EPYC).", "RPBE relaxation of a bulk crystal, in VASP, 2 runs (9 atoms): 45 to 143 s each on 16 vCPUs (AMD EPYC, Intel Xeon).", "RPBE bands of a bulk crystal, in VASP (9 atoms): 181 s on 32 vCPUs (AMD EPYC).", "PBEsol bands with spin–orbit coupling of a bulk crystal, in VASP (9 atoms): 596 s on 32 vCPUs (AMD EPYC).", "PBEsol relaxation of a wire, in VASP, 2 runs (30 atoms): 1,095 to 1,609 s each on 32 vCPUs (AMD EPYC, Intel Xeon).", "r²SCAN relaxation of a wire, in VASP, 2 runs (30 atoms): 1,951 to 2,009 s each on 32 vCPUs (AMD EPYC).", "r²SCAN single point of a wire, in VASP, 5 runs (30 atoms): 1,028 to 1,974 s each on 32 vCPUs (AMD EPYC, Intel Xeon).", "r²SCAN bands of a wire, in VASP (30 atoms): 4,116 s on 32 vCPUs (AMD EPYC).", "r²SCAN single point of a bulk crystal, in VASP (9 atoms): 495 s on 16 vCPUs (AMD EPYC).", "PBEsol bands of a wire, in VASP (30 atoms): 2,184 s on 32 vCPUs (AMD EPYC).", "PBEsol single point of a wire, in VASP (30 atoms): 445 s on 32 vCPUs (AMD EPYC).", "PBEsol single point of a bulk crystal, in VASP (9 atoms): 226 s on 16 vCPUs (AMD EPYC).", "RPBE bands of a wire, in VASP (30 atoms): 2,734 s on 32 vCPUs (AMD EPYC).", "RPBE single point of a wire, in VASP (30 atoms): 360 s on 32 vCPUs (AMD EPYC).", "RPBE single point of a bulk crystal, in VASP (9 atoms): 144 s on 16 vCPUs (Intel Xeon).", "PBEsol bands with spin–orbit coupling of a wire, in VASP (30 atoms): 2,798 s on 32 vCPUs (AMD EPYC)."]}